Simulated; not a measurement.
{"formula": "Ca8N4S", "space_group": "F-43m", "property": "lattice thermal conductivity", "of": {"temperature_K": 600}, "method": {"name": "the phonons' Boltzmann equation with three-phonon, four-phonon and isotope scattering, and wave-like tunnelling between branches, on forces from r²SCAN", "program": "The DFT code, phono3py 4.13 and FourPhonon 1.3, with our own scripts for the force constants", "known_error": "In our test of r²SCAN near 300 K on 7 crystals with such strongly damped phonons, it was typically a factor of 1.4 from the measured value, and mostly too low."}, "notes": ["The crystal is taken as perfectly ordered, and any mixing of its elements on one kind of site, as in a solid solution, would usually lower the conductivity, and greatly if their masses differ widely.", "The conductivity is a mean over directions, for the perfect lattice as it is at 0 K, whether or not that survives to this temperature.", "The force constants were fitted to the forces in 60 randomly displaced supercells, with Born charges found by perturbation theory with r²SCAN.", "The strongest bonds set the cubic forces' share, which says little of a loosely held atom.", "The carriers' medians are weighted by the heat that each mode carries, and that of the free path needn't be the product of the other two. These medians follow whichever modes still carry the heat, so more scattering can raise them.", "Branches are counted from the lowest at each wavevector.", "The phonons' mesh has 729 wavevectors, and a listed mode's share of the heat is that of all its equivalent wavevectors together. The modes nearest Γ also stand for the longer waves that the mesh misses, so their shares, and those of the lowest frequencies, depend on the mesh.", "Tunnelling between branches is in the conductivity, and is left out of the shares of the heat and of the medians.", "An element's sites are numbered in the order in which the structure lists them.", "Wavevectors q are in the reciprocal axes of the conventional cell."], "caution": "Some of these results are doubtful; see the notes after them.", "structure": {"cell": {"a": 10.53}, "sites": [["Ca", "16e", 0.1445, 0.1445, 0.1445], ["Ca", "16e", 0.6082, 0.6082, 0.6082], ["N", "16e", 0.376, 0.376, 0.376], ["S", "4a", 0, 0, 0]], "relaxed_in": "r²SCAN", "starting_structure": "a calculated one from the Alexandria database"}, "values": {"conductivity_W_per_m_K": 1.9, "isotopically_pure_conductivity_W_per_m_K": 1.9, "conductivity_in_100_nm_grains_W_per_m_K": 1.6, "frequency_below_which_heat_is_carried_in_100_nm_grains_cm-1": {"50%": 58, "90%": 179}, "percent_of_heat_by_the_lowest_three_branches_in_100_nm_grains": 82, "lattice_thermal_diffusivity_mm2_per_s": 1.1, "isochoric_heat_capacity_MJ_per_m3_K": 1.78, "heat_carriers": {"median_free_path_nm": 15, "median_speed_km_per_s": 3.3, "median_lifetime_ps": 4.1, "percent_of_heat_capacity_that_carries_half_the_heat": 0.74}, "frequency_below_which_heat_is_carried_cm-1": {"50%": 54, "90%": 143}, "percent_of_heat_by_frequency_cm-1": {"0 to 25": 12, "25 to 50": 35, "50 to 75": 26, "75 to 100": 11, "100 to 125": 3, "125 to 150": 3, "150 to 175": 1, "175 to 200": 2, "200 to 225": 1, "225 to 250": 2, "over 250": 3}, "percent_of_heat_by_branch": {"1": 24, "2": 31, "3": 31, "4": 1, "5": 2, "6": 1, "7 to 39": 10}, "modes_that_carry_the_most_heat": [{"branch": 3, "at": "q = (1/9, 1/9, 1/9)", "equivalent_wavevectors": 8, "frequency_cm-1": 39, "speed_km_per_s": 6.3, "lifetime_ps": 12, "percent_of_heat": 9.2}, {"branch": 3, "at": "q = (1/3, 1/9, 1/9)", "equivalent_wavevectors": 24, "frequency_cm-1": 66, "speed_km_per_s": 5.4, "lifetime_ps": 4.2, "percent_of_heat": 5.1}, {"branch": 3, "at": "q = (2/9, 0, 0)", "equivalent_wavevectors": 6, "frequency_cm-1": 37, "speed_km_per_s": 5.2, "lifetime_ps": 14, "percent_of_heat": 5.0}, {"branch": 1, "at": "q = (1/3, 1/9, 1/9)", "equivalent_wavevectors": 24, "frequency_cm-1": 33, "speed_km_per_s": 3.5, "lifetime_ps": 8.3, "percent_of_heat": 4.2}, {"branch": 3, "at": "q = (2/9, 2/9, 0)", "equivalent_wavevectors": 12, "frequency_cm-1": 58, "speed_km_per_s": 5.3, "lifetime_ps": 5.4, "percent_of_heat": 3.4}, {"branch": 2, "at": "q = (1/9, 1/9, 1/9)", "equivalent_wavevectors": 8, "frequency_cm-1": 15, "speed_km_per_s": 2.4, "lifetime_ps": 30, "percent_of_heat": 3.3}, {"branch": 1, "at": "q = (1/9, 1/9, 1/9)", "equivalent_wavevectors": 8, "frequency_cm-1": 15, "speed_km_per_s": 2.4, "lifetime_ps": 30, "percent_of_heat": 3.3}, {"branch": 2, "at": "q = (2/9, 2/9, 0)", "equivalent_wavevectors": 12, "frequency_cm-1": 36, "speed_km_per_s": 3.6, "lifetime_ps": 9.8, "percent_of_heat": 2.9}], "heat_capacity_weighted_anharmonic_linewidth_percent_of_frequency": 7.4, "cubic_forces_at_classical_thermal_displacements_percent_of_harmonic": 28, "four_phonon_percent_of_heat_carrying_phonons_scattering": 7, "tunnelling_percent_of_conductivity": 23}, "ground_state": {"method": "r²SCAN", "program": "dft", "energy_above_hull_meV_per_atom": 55, "magnetic_order": "none"}, "notes_on_the_results": {"notes": ["The conductivity would be 6% higher without four-phonon scattering, and 1% lower in the relaxation-time approximation.", "Our own correction for the longest sound waves, which phono3py's mesh samples poorly, gives 10% of the conductivity.", "The grains' walls are taken to scatter every phonon. The conductivity in grains includes 0.43 W/(m K) of tunnelling, which was calculated again with the walls' scattering added to the modes' widths.", "Tunnelling isn't calculated again for the mean values without four-phonon scattering and with one isotope of each element, but is held at 0.44 W/(m K).", "By the fitted force constants, the lowest optical mode at Γ is 126 cm⁻¹, with 52% of its kinetic energy on Ca (32% on Ca1 and 20% on Ca2) and 46% on S; and the lowest mode of the waves that double the cell, at L, is 50 cm⁻¹, moving the atoms mostly across the wavevector, with 76% of its kinetic energy on Ca (44% on Ca1 and 31% on Ca2), 13% on S and 12% on N. A mode can be low because its atoms are heavy, so these shares needn't show which atom is held most loosely.", "At 600 K its phonons are strongly damped. Heat then also shifts their frequencies, which is left out, and can change the value by a third or more.", "A separate calculation of its harmonic spectrum, by frozen waves, found no imaginary mode at its own wavevectors.", "The remaining notes are on the crystal's structure and ground state.", "At its size, the gap in r²SCAN is typically 20 to 40% too narrow, by our tests, and can be under half the real one."]}, "run_times": {"this_property": ["Drawing of randomly displaced supercells: 1 s on 4 vCPUs (AMD EPYC).", "r²SCAN single point, 64 runs: from 10 s (39 atoms, 9 k-points) to 27 s (65 atoms, 12 k-points) on 16 vCPUs (AMD EPYC), summing to 17 min.", "r²SCAN DFPT permittivity and Born charges with their ground state (13 atoms, 5×5×5 k-mesh, further k-points of its own for the field's response): 18 s on 16 vCPUs (AMD EPYC).", "phono3py and FourPhonon, phonon Boltzmann transport with three-phonon scattering and randomly sampled four-phonon processes, after a fit of force constants to given forces (13 atoms, 729 three-phonon q-points): 86 s on 16 vCPUs (AMD EPYC).", "Together these used 5.1 vCPU-hours."]}}